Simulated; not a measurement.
{"formula": "Y3Al5O12", "space_group": "Ia-3d", "property": "point defect", "of": {"defect": "Si on Al's site", "site": ["Al", "24d", 0.375, 0, 0.25]}, "method": {"name": "HSE06 supercell at one k-point, with the atoms relaxed from where r²SCAN left them after a search in PBEsol, and corrected for its size, with r²SCAN's changes of energy in a larger supercell of 160 atoms", "program": "VASP 6.6.1, with our DFT code for the band gap and the permittivities, and pydefect 0.10.1 for the correction", "known_error": "Twenty donors' levels were 0.13 eV from measured ones on average, but the eight deeper than 0.1 eV were 0.3 off and the worst 1.2; those tests had no larger supercell and no relaxation in the hybrid."}, "notes": ["Only the nearest neighbours are listed, so longer bonds may be left out. An element's sites are numbered in the order in which the structure lists them.", "The remaining notes are on the crystal's structure and ground state.", "The gap in r²SCAN is typically 20 to 30% too narrow, by our tests."], "caution": "Some of these results are doubtful; see the notes after them.", "structure": {"cell": {"a": 12.01}, "sites": [["Y", "24c", 0.125, 0, 0.25], ["Al", "16a", 0, 0, 0], ["Al", "24d", 0.375, 0, 0.25], ["O", "96h", 0.0307, 0.0504, 0.6489]], "relaxed_in": "r²SCAN", "starting_structure": "a measured one from the Crystallography Open Database"}, "values": {"host_band_gap_eV": 6.31, "stable_charges": [1, 0], "further_charges_may_be_stable": true, "transition_levels": [{"charges": "+1/0", "above_valence_band_eV": null, "below_conduction_band_eV": null}]}, "ground_state": {"method": "r²SCAN", "program": "our DFT code", "energy_above_hull_meV_per_atom": 0, "magnetic_order": "none"}, "notes_on_the_results": {"notes": ["Charges from +1 to −1 were calculated, in a supercell of 80 atoms whose images lie 10.4 Å apart. There, at one mean-value k-point, away from Γ, VASP relaxed 18 defect structures with PBEsol, and then, with r²SCAN, the best at each charge that the defect held. A relaxation stops, often at its first step in the second functional, once it is predicted to gain under 4 meV more in the first or 8 meV in the second, and that gain is counted. One that runs out of steps may have up to 50 meV left. The size correction (after Kumagai and Oba) uses a static permittivity of 11.1. Each of two sites of Al had its own search through the charges. The numbers here are for the site Al2, on which the defect costs least in r²SCAN, to within 0.05 eV, at a charge of 0.", "VASP then relaxed the perfect cell and three of the defect's structures in HSE06, on the same lattice. The perfect cell's atoms moved by up to 0.01 Å, which gained 0.02 eV, and the defect's structures were given the same moves beforehand. The valence-band top is the perfect cell's highest level, moved by r²SCAN's step from its k-point to the true top. The gap of 6.31 eV is HSE06's by our DFT code on r²SCAN's structure, plus the 0.05 eV by which relaxing widened it at the cell's k-point.", "With r²SCAN, VASP also relaxed the states that are stable or nearly so in a larger supercell, of 160 atoms whose images lie 12.0 Å apart, and corrected them likewise. That changed their energies by −0.01 eV at +1 and −0.01 eV at 0. HSE06 wasn't run in that cell, and its energies at those charges are given the same changes.", "As the Fermi level rises through the gap, the defect's charge goes from +1 to 0. (+1/0) isn't settled: at a charge of 0, the study in r²SCAN, with self-interaction taken out, traps its electron, and the hybrid binds it less than that study does, and by under 0.6 eV if at all, starting from a structure from that study. It isn't known whether the defect can turn negative.", "Counting from the valence-band top, the study from r²SCAN's energies, in HSE06's gap of 6.26 eV on r²SCAN's structure, has (+1/0) at 5.60 eV. That study's energy at a charge of 0 isn't plain r²SCAN's, whose self-interaction tends to spread a carrier. The trapped electron's energy is taken from its orbital, as calculated in the same structure without that carrier. Not all of that study's levels are settled.", "At a charge of +1, it has 4 O at 1.64 Å, where Al had 4 O at 1.77 Å.", "At a charge of −1 it can rearrange, but the best such structure that was found misses being stable by 0.50 eV where it comes nearest: it has 3 O at 1.67 to 1.70 Å, where Al had 4 O at 1.77 Å (of which 1 O is now 2.96 Å away), and lies 1.0 Å off the site.", "The defect's own relaxation in HSE06 gained 0.01 eV at +1 and 0.01 eV at −1. With self-interaction taken out, the study in r²SCAN traps an electron 0.65 eV from the conduction-band bottom, at a charge of 0. Methods can differ by half an eV or more on such a carrier, even on one structure.", "The levels on the other site are only for information, and are from r²SCAN's energies in the first supercell, counted from HSE06's valence-band top. On Al1 it costs 0.98 eV more in mid-gap, and has (+1/0) at 5.64 eV.", "These further numbers aren't settled. A state at a charge of 0 isn't counted, since a carrier is bound less than in r²SCAN with its self-interaction taken out. If it is counted, then by HSE06's own states, at +1, 0 and −1, (+1/0) lies 0.27 eV below the conduction-band bottom.", "No starting structure put a second electron into the first one's distortion, so a state with two may lie lower than any here, which would deepen its level or add one.", "HSE06 often makes so wide a gap too narrow, by a few tenths of an eV or, in the widest, by over 2 eV, so levels may lie further from one edge or both than is given, and one just inside the true gap may be missed."]}, "run_times": {"this_property": ["Our DFT code, r²SCAN single point (80 atoms, 3×3×3 k-mesh): 9 s on 16 vCPUs (AMD EPYC).", "Our DFT code, HSE06 single point with band energies (80 atoms, 2×2×2 k-mesh, bands at 1 k-point): 2.5 min on 32 vCPUs (AMD EPYC).", "Our DFT code, r²SCAN single point with band energies (80 atoms, 3×3×3 k-mesh, bands at 4 k-points): 14 s on 16 vCPUs (AMD EPYC).", "Our DFT code, r²SCAN DFPT Γ-point phonons, permittivity and Born charges with their ground state (80 atoms, 3×3×3 k-mesh, further k-points of its own for the field's response): 4.8 min on 16 vCPUs (AMD EPYC).", "pydefect, finite-size charge corrections, 30 runs: 1 to 4 s each on 4 vCPUs, summing to 67 s.", "Its runs, timed or not, include those on the perfect crystal, and the semilocal search for the defect's structures."]}}